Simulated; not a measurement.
{"formula": "V4MnNi15", "space_group": "P4/mmm", "property": "relaxed structure and formation energy", "method": {"name": "r²SCAN", "program": "dft", "known_error": "On magnetic metals in our tests, it missed measured formation enthalpies by 0.08 eV per atom and volumes by 2% on average. Its competing phases and elements may have used any of our builds. Put on one zero, their energies agreed within 0.13 meV per atom in nine of ten, but about one magnetic run in fifty ended in another state."}, "notes": ["A learned potential took the relaxation's first steps, and DFT finished it. No distortion of lower symmetry was looked for, except any that an order of spins or orbitals brings, so the crystal may be unstable against one.", "The hull is built from a list of measured and predicted phases of these elements, in the same method. Most of those were relaxed by a learned potential and then loosely by DFT, which in a few left the potential's cell as it was.", "In our tests the cohesive energies of 22 transition metals missed by 0.4 eV per atom on average, and a compound carries its elements' errors in proportion.", "The states at the Fermi level are averaged over about 0.1 eV.", "A label such as V1 counts that element's sites, in the structure's order.", "The formation energy is relative to bcc V, antiferromagnetic δ-Mn (lower in r²SCAN than its usual form) and ferromagnetic fcc Ni.", "Our list of phases has no other structure of this formula, so none was compared.", "r²SCAN can give a metal moments that are too large, or that the real one lacks, and can choose the wrong order."], "caution": "Some of these results are doubtful; see the notes after them.", "structure": {"cell": {"a": 3.529, "c": 17.653}, "sites": [["V", "2g", 0, 0, 0.1976], ["V", "2g", 0, 0, 0.4003], ["Mn", "1a", 0, 0, 0], ["Ni", "1c", 0.5, 0.5, 0], ["Ni", "2e", 0, 0.5, 0.5], ["Ni", "2h", 0.5, 0.5, 0.2024], ["Ni", "2h", 0.5, 0.5, 0.3996], ["Ni", "4i", 0, 0.5, 0.104], ["Ni", "4i", 0, 0.5, 0.2996]], "relaxed_in": "r²SCAN", "before_relaxation": {"source": "a calculated one from the Alexandria database", "space_group": "P4/mmm", "cell": {"a": 3.561, "c": 17.866}, "sites": [["V", "2g", 0, 0, 0.1972], ["V", "2g", 0, 0, 0.3999], ["Mn", "1a", 0, 0, 0], ["Ni", "1c", 0.5, 0.5, 0], ["Ni", "2e", 0, 0.5, 0.5], ["Ni", "2h", 0.5, 0.5, 0.2022], ["Ni", "2h", 0.5, 0.5, 0.3999], ["Ni", "4i", 0, 0.5, 0.1033], ["Ni", "4i", 0, 0.5, 0.3002]]}}, "values": {"formation_energy_eV_per_atom": -0.176, "energy_above_hull_meV_per_atom": 43, "cohesive_energy_eV_per_atom": 4.76, "band_gap_eV": 0.0, "states_at_fermi_level_per_eV_per_atom": 0.73, "unenhanced_sommerfeld_coefficient_mJ_per_K2_per_mol_of_atoms": 1.73, "density_g_per_cm3": 8.6, "volume_Å3_per_atom": 10.99, "magnetic_order": "ferromagnetic", "kind_of_order_is_decided_in_this_method": false, "net_moment_μB_per_formula_unit": 7.46, "dimensions_of_bonding": 3, "is_polar": false, "nearest_neighbours_Å": {"V–Ni": 2.42, "Ni–Ni": 2.46, "Mn–Ni": 2.5}, "neighbours": {"V1 and V2": "12 Ni at 2.42 to 2.52 Å [cuboctahedron]", "Mn": "12 Ni (4 at 2.50 and 8 at 2.55 Å) [cuboctahedron]", "Ni1": "4 Mn at 2.50 Å and 8 Ni at 2.55 Å [cuboctahedron]", "Ni2, Ni4 and Ni6": "4 V at 2.49 to 2.52 Å and 8 Ni at 2.46 to 2.50 Å [cuboctahedron]", "Ni3": "8 Ni (4 at 2.46 and 4 at 2.48 Å) and 4 V at 2.50 Å [cuboctahedron]", "Ni5": "2 V at 2.42 Å, 8 Ni (2 at 2.48, 4 at 2.50 and 2 at 2.55 Å) and 2 Mn at 2.55 Å [cuboctahedron]"}, "shortest_distances_of_other_pairs_Å": {"V–Mn": 3.49, "V–V": 3.52, "Mn–Mn": 3.53}, "lowest_mixture_of_other_formulas": [{"formula": "VNi3", "space_group": "I4/mmm", "share_of_atoms": 0.8, "formation_energy_eV_per_atom": -0.223, "structure_is_from": "the Materials Project"}, {"formula": "MnNi3", "space_group": "Pm-3m", "share_of_atoms": 0.2, "formation_energy_eV_per_atom": -0.203, "structure_is_from": "the Materials Project"}], "energy_above_that_mixture_meV_per_atom": 43}, "notes_on_the_results": {"notes": ["The magnetic order is undecided, since the lowest states are too close to rank with confidence."]}, "run_times": {"relaxation_and_ground_state": ["The learned potential PET-OMat, first guess at the structure, which DFT may not use (20 atoms): 12 s on 4 vCPUs (AMD EPYC).", "r²SCAN single point (20 atoms, 50 k-points, spin-polarised): 57 s on 4 vCPUs (Intel Xeon).", "r²SCAN single point, 14 runs (spin-polarised): from 13 s (20 atoms, 256 k-points, light settings) to 9.2 min (80 atoms, 121 k-points, light settings) on 16 vCPUs (Intel Xeon), summing to 34 min.", "r²SCAN relaxation, 4 runs (spin-polarised): from 54 s (20 atoms, 256 k-points, 5 steps) to 42 min (80 atoms, 121 k-points, 11 steps) on 16 vCPUs (Intel Xeon), summing to 48 min.", "r²SCAN single point with band energies (20 atoms, 1,014 k-points, bands at 130 k-points, spin-polarised): 2.0 min on 16 vCPUs (Intel Xeon).", "Together these used 23 vCPU-hours."]}}